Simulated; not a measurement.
{"formula": "Ca2Cu15Al2", "space_group": "R-3m", "property": "optical response and colour of a metal", "method": {"name": "r²SCAN", "program": "dft", "known_error": "In our tests on 21 metals, its reflectance near 633 nm missed the measured one by 4 percentage points in the median, but by 19 to 28 in copper, TiN and AuAl₂, and in an earlier test by 38 in VN."}, "notes": ["The spectrum is that of independent particles, without local fields or spin–orbit coupling. The free electrons' damping isn't calculated, but taken as 0.1 eV. The transitions between bands are smeared by 0.1 eV, and their lifetimes, which would smooth peaks and dips, are left out.", "A reflectance is a flat surface's at normal incidence, and the colour is that of its mirror reflection in daylight. They and ε are means over polarisations. The film is free-standing and has that mean ε, and the sunlight is AM1.5G. The sphere is far smaller than the wavelength, and a value for a range is a mean over photon energy.", "r²SCAN puts the filled d bands of Cu too high, so any transitions from them begin too low, in a true metal by some tenths of an eV.", "The lowest plasmon is taken as the first energy at which ε₁ rises through zero with an ε₂ under 2, or under 5 if that zero is sharp. The strongest peak of energy loss can lie far higher. Over 8 eV ε₁ often grazes zero, so the plasmon can be many eV wide, and another zero could have counted. Its energy hasn't been tested against measurement."], "structure": {"cell": {"a": 8.505, "c": 12.608}, "sites": [["Ca", "6c", 0, 0, 0.3499], ["Cu", "9d", 0.5, 0, 0.5], ["Cu", "18f", 0.2935, 0, 0], ["Cu", "18h", 0.1645, 0.8355, 0.1792], ["Al", "6c", 0, 0, 0.1024]], "relaxed_in": "r²SCAN", "starting_structure": "a calculated one from the Alexandria database"}, "values": {"unscreened_plasma_energy_of_free_electrons_eV": 5.26, "least_unscreened_plasma_energy_over_polarisations_eV": 5.06, "polarisation_of_plasmon_and_onset": "none, as they are those of the mean ε", "lowest_plasmon_eV": 11.89, "interband_onset_eV": null, "reflectance_percent": {"450 nm": 62, "550 nm": 68, "633 nm": 72, "650 nm": 74}, "permittivity_at_633_nm": {"ε1": -12, "ε2": 10}, "interband_ε2": {"0.5 eV": 159, "0.75 eV": 65, "1 eV": 35, "1.25 eV": 21, "1.5 eV": 12, "2 eV": 10, "3 eV": 7.2, "5 eV": 5.0}, "plasmonic_quality_−ε1/ε2_at_633_nm": 1.2, "colour_CIELAB": {"L*": 86, "a*": 1, "b*": 5, "C*": 5}, "sunlight_absorbed_by_an_opaque_piece_percent": 22, "daylight_through_a_10_nm_film_percent": 34, "width_of_hyperbolic_range_eV": 0.0, "absorption_of_a_small_sphere_in_water_um2_per_um3": {"400 to 700 nm": 22, "700 to 1350 nm": 2.2}, "mean_interband_ε2_from_800_to_2500_nm": 47}, "ground_state": {"method": "r²SCAN", "program": "dft", "energy_above_hull_meV_per_atom": 41, "magnetic_order": "none"}, "notes_on_the_results": {"notes": ["The free electrons' plasma energy is 5.26 eV (5.4 across c and 5.1 along c). With the transitions between bands, the lowest plasmon lies at 11.89 eV, where the mean ε₁ rises through zero and ε₂, with the free electrons' part, is 1.3.", "The mean ε₂ of the transitions between bands is already over 1 at 0.3 eV, the lowest energy that is looked at, so no onset is given. A clear window, in which it stays under 1 just above the plasmon, is looked for only where the plasmon lies under 5 eV.", "The absorption of a small sphere of it in water has no strong, clear peak between 0.5 and 5 eV, but rises to 94 μm² per μm³ by 5 eV. The sphere's plasmon needs ε₁ near −3.5 and a small ε₂."]}, "run_times": {"this_property": ["r²SCAN single point with independent-particle optics (19 atoms, 256 k-points, 249 bands, k·p interpolation between the k-points): 5.1 min on 4 vCPUs (Intel Xeon)."]}}